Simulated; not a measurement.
{"formula": "MgCd4Se5", "space_group": "I-4", "property": "point defect", "of": {"defect": "Cd vacancy"}, "method": {"name": "HSE06 supercell at one k-point, with the atoms held where r²SCAN+rVV10 left them after a search in PBEsol, and corrected for its size", "program": "VASP 6.6.1, with our DFT code for the band gap and the permittivities, and pydefect 0.10.1 for the correction", "known_error": "This sort of defect wasn't checked systematically, but donors' levels deeper than 0.1 eV were 0.3 eV from measured ones on average, and anion vacancies' 0.5 eV; it binds localised holes less deeply than our study in r²SCAN, by up to 2 eV in the widest gaps."}, "notes": ["Charges from +4 to −2 were calculated, in a supercell of 50 atoms whose images lie 9.6 Å apart. There, at one mean-value k-point, away from Γ, VASP relaxed 48 defect structures with PBEsol, and then, with r²SCAN+rVV10, the best at each charge that the defect held. A relaxation stops, often at its first step in the second functional, once it is predicted to gain under 4 meV more in the first or 8 meV in the second, and that gain is counted. One that runs out of steps may have up to 50 meV left. The size correction (after Kumagai and Oba) uses a static permittivity of 9.0.", "VASP then ran HSE06 on six of the defect's structures and on the perfect cell, with the atoms held. Those are the states that were stable in r²SCAN or might become so, and the hybrid hasn't tested any other charge. The valence-band top is the perfect cell's highest level, moved by r²SCAN's step from its k-point to the true top, and the gap of 1.9 eV is HSE06's by our DFT code.", "At a charge of 0 or above, the vacancy's holes can bond the anions around it in many ways. So further starting structures brought those anions together, or moved one towards the empty site. The most promising new structures, if any, were also relaxed in r²SCAN+rVV10, and count where it finds them clearly lower. A still lower one isn't ruled out.", "The remaining notes are on the crystal's structure and ground state.", "The gap in r²SCAN+rVV10 is typically 20 to 30% too narrow, by our tests."], "caution": "Some of these results are doubtful; see the notes after them.", "structure": {"cell": {"a": 9.589, "c": 6.065}, "sites": [["Mg", "2a", 0, 0, 0], ["Cd", "8g", 0.1003, 0.2984, 0.5008], ["Se", "2c", 0, 0.5, 0.25], ["Se", "8g", 0.0973, 0.8044, 0.757]], "relaxed_in": "r²SCAN+rVV10", "starting_structure": "a calculated one, made by putting other elements into a structure from the Materials Project or the Crystallography Open Database and relaxing it with the learned potential PET-OMat"}, "values": {"host_band_gap_eV": 1.94, "stable_charges": [2, 0, -2], "further_charges_may_be_stable": true, "transition_levels": [{"charges": "+2/0", "above_valence_band_eV": 0.71, "below_conduction_band_eV": 1.23}, {"charges": "0/-2", "above_valence_band_eV": 0.93, "below_conduction_band_eV": 1.01}]}, "ground_state": {"method": "r²SCAN+rVV10", "program": "our DFT code", "energy_above_hull_meV_per_atom": 6, "magnetic_order": "none"}, "notes_on_the_results": {"notes": ["As the Fermi level rises through the gap, the defect's charge goes from +2 to 0, then −2. (+2/0) lies 0.71 eV above the valence-band top and 1.23 eV below the conduction-band bottom. It takes more than one electron at once, and there the charge +1 lies at most 0.71 eV higher (which is what a free hole adds to the charge of 0), so the size of any negative U isn't known. (0/−2) lies 0.93 eV above the valence-band top and 1.01 eV below the conduction-band bottom. It takes more than one electron at once (negative U), and there the charge −1 lies 0.12 eV higher.", "Counting from the valence-band top, the study from r²SCAN+rVV10's energies, in the same gap, has (+2/−1) unsettled at 0.53 eV; (−1/−2) at 1.10 eV. That study's energy at a charge of −1 isn't plain r²SCAN's, whose self-interaction tends to spread a carrier. The trapped hole's energy is taken from its orbital, as calculated in the same structure without that carrier.", "At a charge of −2, its 4 nearest Se (at first 2.64 Å away) move about 0.25 Å inwards. At a charge of 0, one Se atom nearby moves 1.0 Å towards the site, and then has 1 Se at 2.41 Å and 2 Cd at 2.70 Å, while one other Se atom moves 0.9 Å towards the site. At a charge of +2, one Se atom nearby moves 3.3 Å, into the empty site, and then has 3 Se at 2.55 to 2.61 Å.", "With self-interaction taken out, the study in r²SCAN traps a hole 1.10 eV from the valence-band top, at a charge of −1. Methods can differ by half an eV or more on such a carrier, even on one structure.", "At a charge of +2 it has in effect become Se on Cd's site beside a vacancy of Se. No barrier to that change was calculated, so a plain vacancy may persist, with other levels. Only the nearest neighbours are listed, so longer bonds may be left out."]}, "run_times": {"this_property": ["Our DFT code, r²SCAN single point, 2 runs (10 atoms): 7 s (32 k-points) and 14 s (160 k-points) on 4 vCPUs (AMD EPYC).", "Our DFT code, r²SCAN single point with band energies, 2 runs (10 atoms, 32 k-points): 7 s (bands at 3 k-points) and 23 s (bands at 45 k-points) on 4 vCPUs (AMD EPYC).", "Our DFT code, HSE06 single point (10 atoms, 45 k-points): 44 s on 16 vCPUs (Intel Xeon).", "Our DFT code, r²SCAN single point with band energies (10 atoms, 81 k-points, bands at 4 k-points): 11 s on 4 vCPUs (AMD EPYC).", "Our DFT code, r²SCAN DFPT Γ-point phonons, permittivity and Born charges with their ground state (10 atoms, 48 k-points, 192-point k-mesh for the density and further k-points of its own for the field's response): 6.6 min on 4 vCPUs (Intel Xeon Platinum 8488C).", "pydefect, finite-size charge corrections, 56 runs: 2 to 3 s each on 4 vCPUs, summing to 2.1 min.", "Its runs, timed or not, include those on the perfect crystal, and the semilocal search for the defect's structures."]}}